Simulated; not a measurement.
{"formula": "C12H17NO4", "space_group": "C2/c", "property": "spin–orbit splittings at the band edges", "method": {"name": "r²SCAN with spin–orbit coupling", "program": "dft", "known_error": "In our tests on 11 semiconductors with no atom heavier than tellurium, r²SCAN's split-off energies were typically 5% under the measured ones (in Carrier and Wei, arXiv:cond-mat/0403409), while its gaps are usually too narrow, and its spin splittings have had only one test against measurement (Sakano et al., arXiv:1205.3005)."}, "notes": ["The bands, and so the gap, were made self-consistent with spin–orbit coupling, with no atom moved.", "The crystal has an inversion, which with time reversal keeps every level twofold, so no band's spins are split.", "Coordinates of k are in the reciprocal axes of the conventional cell.", "The remaining notes are on the crystal's structure and ground state.", "The gap in r²SCAN+rVV10 is typically 20 to 30% too narrow, by our tests."], "values": {"r²SCAN_gap_without_the_coupling_eV": 3.63, "r²SCAN_gap_with_the_coupling_eV": 3.63, "valence_top_at": "near k = (0.83, 0, −0.5)", "conduction_bottom_at": "Γ", "valence_spin_splitting_meV": 0, "valence_spin_splitting_coefficient_α_eV_Å": 0, "conduction_spin_splitting_meV": 0, "conduction_spin_splitting_coefficient_α_eV_Å": 0}, "structure": {"cell": {"a": 15.38, "b": 9.029, "c": 11.36, "beta": 131.97}, "sites": [["C", "8f", 0.0181, 0.1158, 0.9373], ["C", "8f", 0.0539, 0.4458, 0.2062], ["C", "8f", 0.092, 0.2539, 0.3867], ["C", "8f", 0.0929, 0.0528, 0.6523], ["C", "8f", 0.1104, 0.0632, 0.0885], ["C", "8f", 0.1939, 0.1071, 0.8166], ["H", "4c", 0.25, 0.25, 0], ["H", "8f", 0.0149, 0.4855, 0.8933], ["H", "8f", 0.0322, 0.2047, 0.8877], ["H", "8f", 0.0501, 0.1799, 0.4111], ["H", "8f", 0.0923, 0.3752, 0.1735], ["H", "8f", 0.1203, 0.4858, 0.8081], ["H", "8f", 0.133, 0.1901, 0.3536], ["H", "8f", 0.1548, 0.3253, 0.4878], ["H", "8f", 0.1971, 0.1108, 0.1583], ["O", "8f", 0.1733, 0.2237, 0.8602], ["O", "8f", 0.2118, 0.46, 0.1003], ["N", "4e", 0, 0.3498, 0.25]], "relaxed_in": "r²SCAN+rVV10", "starting_structure": "a measured one from the Crystallography Open Database"}, "ground_state": {"method": "r²SCAN+rVV10", "program": "dft", "energy_above_hull_meV_per_atom": 145, "magnetic_order": "none"}, "notes_on_the_results": {"notes": ["Without the coupling, neither edge is a threefold level that lies clear of the other bands, so no split-off energy is given.", "The remaining notes are on the crystal's structure and ground state.", "Its volume ends 6% smaller than in the measured structure from which it began. The calculation leaves out thermal and zero-point expansion."]}, "run_times": {"this_property": ["r²SCAN single point, 2 runs (68 atoms): 8 s (18 k-points) and 14 s (72 k-points) on 16 vCPUs (AMD EPYC).", "r²SCAN single point with band energies, 2 runs (68 atoms, 18 k-points): 16 s (bands at 23 k-points) and 21 s (bands at 60 k-points) on 16 vCPUs (AMD EPYC).", "r²SCAN+SOC single point with band energies (68 atoms, 18 k-points, with a search for the band edges over many further k-points): 22 s on 16 vCPUs (AMD EPYC).", "Together these used 22 vCPU-minutes."]}}